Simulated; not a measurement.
{"material": "MgRh on AlN(0001)", "family": "contacts to nitride semiconductors", "design": {"semiconductor": "AlN", "face": "(0001)", "contact": "MgRh"}, "name": "MgRh on AlN(0001)", "semiconductor": "AlN", "semiconductor_face": "(0001)", "contact": "MgRh", "contact_structure": "relaxed from COD 1539836", "contact_space_group": "Pm-3m", "spin": "none, so any magnetic order is left out", "terminating_element": null, "segregated_element": null, "method": "Periodic cells of alternating semiconductor and contact, each with two interfaces and its own orientation of the contact, which takes the strain. The learned potential PET-MAD chose each cell's endings and arrangement. Our DFT code then relaxed all but the semiconductor's middle in r²SCAN (PAW, 480 eV). A barrier joins r²SCAN's Fermi level to the bulk's HSE06 band edges through the electrostatic potential in that middle, with spin–orbit coupling in the valence edge. It is the named face's, and the interface energy is the mean of that face's and the opposite one's. The interface energy is against the bulk semiconductor and the strained contact, whose strain energy is the learned potential's, at the chemical potentials given, which are in the middle of any range that is left free, and against the pure element for any added atoms. That with no reservoir has each cell at the potentials that favour it least, of those that the two crystals allow. A relaxation has settled once its forces are under 0.12 eV/Å and the next step promises under 0.03 eV, or once they are under 0.35 eV/Å and two steps have gained under 0.03 eV.", "check_against_measurements": {"summary": "This method failed its comparison with measurements on such contacts. Against published electron barriers of 13 contacts on GaN and AlN, it was 1.16 eV off (root mean square), though studies of n-type and p-type layers differ by more than that among themselves. Within one study, the difference between two contacts was 1.00 eV off, which is worse than the 0.42 eV of predicting none. AlGaN₂, BN, most compounds and interface energies are unchecked. That comparison came before the search was made to favour stoichiometric faces, and a rerun of most of its cases was still worse than predicting none. The calculated gaps of GaN and AlN are 3.15 and 5.61 eV, against a measured 3.43 (Liu et al., MRS Proceedings) and 6.02 (Physical Review B 82, 075208, 2010). So these values are this method's, and aren't known to be a real contact's.", "properties": {}}, "notes": ["on this polar face the barrier is rough, as the potential's slope in the semiconductor's middle is followed in a straight line to the face", "every interface is clean and at 0 K; the search lets the outer 3 to 4 Å of each crystal mix, which for a reactive metal can take up most or all of the contact, as that may be only 11 Å thick", "the search is short and can miss the lowest arrangement, and the barriers have no image lowering or band bending", "the k-mesh is shifted to leave out the zone's centre, so states at a band's very edge aren't sampled; a negative barrier means that the Fermi level lies in the band, and its size is rough", "VASP supplied the band edges' small steps from the k-mesh to the true extrema, and the spin–orbit shift", "in choosing the cells, any more or less N than a stoichiometric face has was priced at whichever end of the semiconductor's range of chemical potentials favours it least", "the search could add or remove outer atoms, so the element that meets the contact needn't be the one that usually ends this face"], "electron_barrier_eV": 2.64, "hole_barrier_eV": 2.97, "hse06_band_gap_eV": 5.61, "interface_energy_J_per_m2": 2.03, "interface_energy_with_no_reservoir_J_per_m2": 2.17, "values_are": "means over the cells", "cells_without_a_result": 0, "barrier_standard_error_eV": 0.19, "barrier_standard_error_is": "from the 0.27 eV by which such a contact's cells usually scatter", "chemical_potentials_against_the_elements_eV": {"Al": -1.63, "N": -1.63, "Mg": -0.47, "Rh": -0.47}, "cells": [{"contact_face": "(111)", "contact_strains_percent": [6.6, 6.6], "area_angstrom2": 75.2, "formula": "Al81Mg30N81Rh27", "electron_barrier_eV": 2.71, "hole_barrier_eV": 2.9, "interface_energy_J_per_m2": 2.0, "rough_electron_barrier_at_the_opposite_face_eV": 2.66, "k_mesh": [4, 4, 1], "largest_force_eV_per_angstrom": 0.043, "relaxation_settled": true, "thickest_mixed_layer_angstrom": 0.0, "contact_atoms": 57, "contact_atoms_over_3.6_angstrom_from_the_semiconductors": 36, "structure_from_the_learned_potential": {"lattice_angstrom": [[9.318, 0.0, 0.0], [-4.659, 8.069, 0.0], [-2.191, 3.571, 35.161]], "species": ["Mg", "Mg", "Mg", "Mg", "Rh", "Rh", "Rh", "Rh", "Rh", "Rh", "Mg", "Mg", "Mg", "Mg", "Mg", "Mg", "N", "N", "N", "N", "N", "N", "N", "N", "N", "Al", "Al", "Al", "Al", "Al", "Al", "Al", "Al", "Al", "N", "N", "N", "N", "N", "N", "N", "N", "N", "Al", "Al", "Al", "Al", "Al", "Al", "Al", "Al", "Al", "N", "N", "N", "N", "N", "N", "N", "N", "N", "Al", "Al", "Al", "Al", "Al", "Al", "Al", "Al", "Al", "N", "N", "N", "N", "N", "N", "N", "N", "N", "Al", "Al", "Al", "Al", "Al", "Al", "Al", "Al", "Al", "N", "N", "N", "N", "N", "N", "N", "N", "N", "Al", "Al", "Al", "Al", "Al", "Al", "Al", "Al", "Al", "N", "N", "N", "N", "N", "N", "N", "N", "N", "Al", "Al", "Al", "Al", "Al", "Al", "Al", "Al", "Al", "N", "N", "N", "N", "N", "N", "N", "N", "N", "Al", "Al", "Al", "Al", "Al", "Al", "Al", "Al", "Al", "N", "N", "N", "N", "N", "N", "N", "N", "N", "Al", "Al", "Al", "Al", "Al", "Al", "Al", "Al", "Al", "N", "N", "N", "N", "N", "N", "N", "N", "N", "Al", "Al", "Al", "Al", "Al", "Al", "Al", "Al", "Al", "Rh", "Mg", "Mg", "Mg", "Mg", "Rh", "Rh", "Rh", "Rh", "Mg", "Mg", "Mg", "Mg", "Rh", "Rh", "Rh", "Rh", "Mg", "Mg", "Mg", "Mg", "Rh", "Rh", "Rh", "Rh", "Mg", "Mg", "Mg", "Mg", "Rh", "Rh", "Rh", "Rh", "Mg", "Mg", "Mg", "Mg", "Rh", "Rh", "Rh", "Rh"], "cartesian_positions_angstrom": [[6.186, 3.544, -14.596], [-0.652, 7.226, -14.456], [3.71, 7.21, -14.38], [1.561, 2.803, -14.192], [-3.11, 6.151, -13.642], [7.904, 1.929, -13.456], [4.408, 1.94, -13.549], [1.535, 5.453, -13.439], [0.314, 0.483, -12.506], [2.781, 0.45, -12.488], [1.501, 8.135, -12.328], [3.087, 3.561, -11.783], [0.028, 3.542, -11.767], [6.206, 3.428, -11.782], [-1.305, 6.085, -11.816], [4.47, 6.121, -11.762], [-1.541, 8.013, -10.358], [1.553, 2.774, -10.345], [4.65, 8.008, -10.36], [6.208, 5.336, -10.33], [3.168, 5.348, -10.293], [-0.061, 5.346, -10.286], [4.674, 2.744, -10.299], [-1.568, 2.741, -10.295], [1.547, 8.062, -10.258], [3.111, 1.758, -9.746], [-0.004, 1.752, -9.744], [-3.101, 7.168, -9.712], [1.554, 4.55, -9.647], [3.071, 7.178, -9.675], [0.028, 7.174, -9.67], [6.212, 1.761, -9.657], [4.679, 4.466, -9.548], [-1.576, 4.469, -9.551], [3.106, 1.783, -7.83], [0.002, 1.782, -7.829], [-3.105, 7.165, -7.812], [1.554, 4.504, -7.768], [3.11, 7.17, -7.784], [-0.006, 7.17, -7.781], [6.212, 1.79, -7.77], [4.666, 4.485, -7.704], [-1.561, 4.484, -7.706], [1.553, 2.686, -7.212], [3.101, 0.002, -7.186], [0.004, 0.0, -7.188], [1.552, 8.066, -7.176], [7.771, 2.671, -7.168], [4.652, 2.671, -7.166], [0.001, 5.389, -7.148], [3.104, 5.39, -7.146], [-3.106, 5.394, -7.128], [0.002, 0.0, -5.291], [-1.549, 2.682, -5.277], [-3.106, 5.386, -5.254], [3.103, 0.0, -5.29], [1.553, 2.688, -5.304], [0.002, 5.381, -5.266], [6.212, -0.003, -5.282], [4.654, 2.682, -5.276], [3.104, 5.382, -5.265], [3.107, 7.175, -4.675], [6.212, 1.789, -4.677], [4.657, 4.479, -4.674], [-3.106, 7.178, -4.671], [0.005, 1.792, -4.68], [-1.551, 4.479, -4.674], [-0.002, 7.175, -4.676], [3.1, 1.792, -4.679], [1.552, 4.478, -4.676], [3.106, 7.173, -2.781], [6.212, 1.793, -2.781], [4.659, 4.483, -2.781], [-3.106, 7.173, -2.781], [0.0, 1.793, -2.781], [-1.553, 4.483, -2.781], [0.0, 7.173, -2.781], [3.106, 1.793, -2.781], [1.553, 4.483, -2.781], [0.0, 0.0, -2.193], [-1.553, 2.69, -2.193], [-3.106, 5.38, -2.193], [3.106, 0.0, -2.193], [1.553, 2.69, -2.193], [0.0, 5.38, -2.193], [6.212, 0.0, -2.193], [4.659, 2.69, -2.193], [3.106, 5.38, -2.193], [0.0, 0.0, -0.294], [-1.553, 2.69, -0.294], [-3.106, 5.38, -0.294], [3.106, 0.0, -0.294], [1.553, 2.69, -0.294], [0.0, 5.38, -0.294], [6.212, 0.0, -0.294], [4.659, 2.69, -0.294], [3.106, 5.38, -0.294], [3.106, 7.173, 0.294], [6.212, 1.793, 0.294], [4.659, 4.483, 0.294], [-3.106, 7.173, 0.294], [0.0, 1.793, 0.294], [-1.553, 4.483, 0.294], [0.0, 7.173, 0.294], [3.106, 1.793, 0.294], [1.553, 4.483, 0.294], [3.106, 7.173, 2.193], [6.212, 1.793, 2.193], [4.659, 4.483, 2.193], [-3.106, 7.173, 2.193], [0.0, 1.793, 2.193], [-1.553, 4.483, 2.193], [0.0, 7.173, 2.193], [3.106, 1.793, 2.193], [1.553, 4.483, 2.193], [0.0, 0.0, 2.781], [-1.553, 2.69, 2.781], [-3.106, 5.38, 2.781], [3.106, 0.0, 2.781], [1.553, 2.69, 2.781], [0.0, 5.38, 2.781], [6.212, 0.0, 2.781], [4.659, 2.69, 2.781], [3.106, 5.38, 2.781], [-0.009, -0.005, 4.687], [-1.562, 2.685, 4.688], [-3.105, 5.38, 4.721], [3.116, -0.005, 4.687], [1.554, 2.69, 4.679], [-0.001, 5.39, 4.688], [6.21, 0.0, 4.69], [4.667, 2.685, 4.689], [3.106, 5.39, 4.689], [3.092, 7.182, 5.288], [6.211, 1.778, 5.288], [4.642, 4.473, 5.253], [-3.105, 7.195, 5.251], [-0.005, 1.791, 5.24], [-1.534, 4.473, 5.254], [0.012, 7.181, 5.291], [3.111, 1.789, 5.244], [1.552, 4.489, 5.242], [-0.004, 1.791, 7.13], [3.112, 1.788, 7.137], [1.552, 4.489, 7.133], [4.631, 4.468, 7.18], [-3.104, 7.211, 7.172], [-1.521, 4.466, 7.182], [6.211, 1.765, 7.223], [3.08, 7.19, 7.223], [0.022, 7.188, 7.229], [6.215, 5.386, 7.569], [1.553, 2.689, 7.667], [4.646, 2.654, 7.744], [7.779, 2.652, 7.741], [9.296, 0.03, 7.741], [3.067, 5.389, 7.736], [3.127, 0.028, 7.757], [0.039, 5.389, 7.75], [6.209, 0.002, 7.923], [-3.102, 5.392, 9.44], [1.551, 2.686, 9.528], [4.623, 2.67, 9.677], [-1.514, 2.661, 9.671], [-0.008, 0.046, 9.668], [3.064, 5.363, 9.664], [3.106, 0.041, 9.693], [0.042, 5.359, 9.685], [6.208, 0.004, 9.998], [4.676, 4.503, 9.971], [-1.569, 4.486, 9.976], [-3.118, 7.161, 10.02], [0.086, 1.837, 10.336], [3.019, 1.847, 10.339], [1.562, 4.379, 10.331], [6.213, 1.942, 10.461], [3.219, 7.107, 10.43], [-0.124, 7.1, 10.487], [6.229, 5.362, 11.726], [6.261, 0.008, 12.418], [3.964, 4.01, 12.522], [-2.99, 8.031, 12.617], [-0.739, 4.089, 12.528], [1.602, 2.698, 12.576], [6.287, 2.684, 12.983], [3.945, 6.73, 12.901], [-0.679, 6.742, 13.048], [-0.719, 1.343, 13.807], [3.998, 1.338, 13.89], [1.637, 5.412, 13.838], [-2.981, 5.39, 14.245], [6.286, -0.003, 14.898], [3.975, 4.054, 14.957], [1.662, 0.035, 15.095], [-0.654, 4.027, 14.968], [-0.645, 6.745, 15.764], [1.659, 2.713, 15.491], [3.933, 6.762, 15.583], [6.314, 2.647, 15.672], [1.669, 5.373, 16.509], [3.948, 1.343, 16.567], [-3.017, 5.427, 16.722], [-0.632, 1.334, 16.463], [1.671, 0.019, 17.712], [-0.673, 4.074, 17.508], [6.309, 0.02, 17.562], [3.984, 4.001, 17.49], [-0.666, 6.711, 18.396], [1.67, 2.734, 18.154], [3.994, 6.666, 18.135], [6.295, 2.752, 18.25], [-0.708, 1.44, 18.995], [-2.94, 5.379, 19.249], [4.012, 1.356, 19.176], [1.638, 5.384, 19.105], [1.759, -0.011, 20.79], [-0.638, 3.935, 20.158], [6.231, -0.007, 20.638], [4.002, 4.175, 20.094]]}, "structure_relaxed_in_r2scan": {"lattice_angstrom": [[9.318, 0.0, 0.0], [-4.659, 8.069, 0.0], [-2.188, 3.543, 35.19]], "species": ["Mg", "Mg", "Mg", "Mg", "Rh", "Rh", "Rh", "Rh", "Rh", "Rh", "Mg", "Mg", "Mg", "Mg", "Mg", "Mg", "N", "N", "N", "N", "N", "N", "N", "N", "N", "Al", "Al", "Al", "Al", "Al", "Al", "Al", "Al", "Al", "N", "N", "N", "N", "N", "N", "N", "N", "N", "Al", "Al", "Al", "Al", "Al", "Al", "Al", "Al", "Al", "N", "N", "N", "N", "N", "N", "N", "N", "N", "Al", "Al", "Al", "Al", "Al", "Al", "Al", "Al", "Al", "N", "N", "N", "N", "N", "N", "N", "N", "N", "Al", "Al", "Al", "Al", "Al", "Al", "Al", "Al", "Al", "N", "N", "N", "N", "N", "N", "N", "N", "N", "Al", "Al", "Al", "Al", "Al", "Al", "Al", "Al", "Al", "N", "N", "N", "N", "N", "N", "N", "N", "N", "Al", "Al", "Al", "Al", "Al", "Al", "Al", "Al", "Al", "N", "N", "N", "N", "N", "N", "N", "N", "N", "Al", "Al", "Al", "Al", "Al", "Al", "Al", "Al", "Al", "N", "N", "N", "N", "N", "N", "N", "N", "N", "Al", "Al", "Al", "Al", "Al", "Al", "Al", "Al", "Al", "N", "N", "N", "N", "N", "N", "N", "N", "N", "Al", "Al", "Al", "Al", "Al", "Al", "Al", "Al", "Al", "Rh", "Mg", "Mg", "Mg", "Mg", "Rh", "Rh", "Rh", "Rh", "Mg", "Mg", "Mg", "Mg", "Rh", "Rh", "Rh", "Rh", "Mg", "Mg", "Mg", "Mg", "Rh", "Rh", "Rh", "Rh", "Mg", "Mg", "Mg", "Mg", "Rh", "Rh", "Rh", "Rh", "Mg", "Mg", "Mg", "Mg", "Rh", "Rh", "Rh", "Rh"], "cartesian_positions_angstrom": [[6.187, 3.616, -14.61], [-0.64, 7.265, -14.455], [3.701, 7.238, -14.367], [1.603, 2.848, -14.228], [-3.102, 6.24, -13.635], [7.735, 1.897, -13.414], [4.595, 1.907, -13.478], [1.562, 5.446, -13.408], [0.293, 0.503, -12.511], [2.802, 0.493, -12.512], [1.51, 8.058, -12.303], [3.082, 3.555, -11.82], [0.036, 3.522, -11.8], [6.215, 3.441, -11.766], [-1.259, 6.096, -11.852], [4.454, 6.126, -11.784], [-1.546, 8.024, -10.322], [1.553, 2.779, -10.318], [4.654, 8.016, -10.32], [6.206, 5.332, -10.306], [3.176, 5.354, -10.261], [-0.065, 5.358, -10.252], [4.675, 2.748, -10.268], [-1.564, 2.743, -10.264], [1.549, 8.052, -10.218], [3.109, 1.763, -9.747], [0.0, 1.755, -9.739], [-3.099, 7.166, -9.711], [1.554, 4.556, -9.653], [3.08, 7.177, -9.661], [0.018, 7.178, -9.655], [6.212, 1.757, -9.66], [4.678, 4.471, -9.545], [-1.573, 4.477, -9.552], [3.105, 1.787, -7.812], [0.002, 1.786, -7.809], [-3.105, 7.162, -7.791], [1.554, 4.506, -7.756], [3.111, 7.171, -7.757], [-0.008, 7.172, -7.754], [6.212, 1.791, -7.757], [4.666, 4.485, -7.688], [-1.561, 4.485, -7.693], [1.554, 2.69, -7.214], [3.098, 0.004, -7.188], [0.007, 0.001, -7.19], [1.553, 8.067, -7.176], [7.77, 2.673, -7.172], [4.653, 2.672, -7.171], [0.001, 5.388, -7.151], [3.104, 5.389, -7.148], [-3.106, 5.394, -7.129], [0.003, 0.001, -5.282], [-1.549, 2.682, -5.27], [-3.106, 5.387, -5.245], [3.102, 0.002, -5.281], [1.553, 2.69, -5.295], [0.001, 5.382, -5.258], [6.212, -0.002, -5.273], [4.655, 2.682, -5.27], [3.104, 5.382, -5.257], [3.107, 7.176, -4.681], [6.212, 1.79, -4.682], [4.657, 4.479, -4.679], [-3.106, 7.18, -4.675], [0.005, 1.792, -4.685], [-1.551, 4.479, -4.679], [-0.001, 7.176, -4.681], [3.101, 1.793, -4.684], [1.553, 4.48, -4.681], [3.106, 7.173, -2.781], [6.212, 1.793, -2.781], [4.659, 4.483, -2.781], [-3.106, 7.173, -2.781], [0.0, 1.793, -2.781], [-1.553, 4.483, -2.781], [0.0, 7.173, -2.781], [3.106, 1.793, -2.781], [1.553, 4.483, -2.781], [0.0, 0.0, -2.193], [-1.553, 2.69, -2.193], [-3.106, 5.38, -2.193], [3.106, 0.0, -2.193], [1.553, 2.69, -2.193], [0.0, 5.38, -2.193], [6.212, 0.0, -2.193], [4.659, 2.69, -2.193], [3.106, 5.38, -2.193], [0.0, 0.0, -0.294], [-1.553, 2.69, -0.294], [-3.106, 5.38, -0.294], [3.106, 0.0, -0.294], [1.553, 2.69, -0.294], [0.0, 5.38, -0.294], [6.212, 0.0, -0.294], [4.659, 2.69, -0.294], [3.106, 5.38, -0.294], [3.106, 7.173, 0.294], [6.212, 1.793, 0.294], [4.659, 4.483, 0.294], [-3.106, 7.173, 0.294], [0.0, 1.793, 0.294], [-1.553, 4.483, 0.294], [0.0, 7.173, 0.294], [3.106, 1.793, 0.294], [1.553, 4.483, 0.294], [3.106, 7.173, 2.193], [6.212, 1.793, 2.193], [4.659, 4.483, 2.193], [-3.106, 7.173, 2.193], [0.0, 1.793, 2.193], [-1.553, 4.483, 2.193], [0.0, 7.173, 2.193], [3.106, 1.793, 2.193], [1.553, 4.483, 2.193], [0.0, 0.0, 2.781], [-1.553, 2.69, 2.781], [-3.106, 5.38, 2.781], [3.106, 0.0, 2.781], [1.553, 2.69, 2.781], [0.0, 5.38, 2.781], [6.212, 0.0, 2.781], [4.659, 2.69, 2.781], [3.106, 5.38, 2.781], [-0.01, -0.005, 4.678], [-1.565, 2.688, 4.679], [-3.107, 5.381, 4.702], [3.114, -0.004, 4.678], [1.553, 2.691, 4.673], [-0.004, 5.392, 4.679], [6.208, 0.002, 4.686], [4.666, 2.687, 4.68], [3.106, 5.391, 4.68], [3.091, 7.183, 5.298], [6.209, 1.782, 5.301], [4.644, 4.476, 5.264], [-3.106, 7.193, 5.261], [-0.009, 1.791, 5.247], [-1.539, 4.476, 5.264], [0.009, 7.182, 5.304], [3.112, 1.789, 5.254], [1.55, 4.493, 5.248], [-0.012, 1.791, 7.123], [3.115, 1.787, 7.134], [1.548, 4.494, 7.125], [4.634, 4.472, 7.171], [-3.106, 7.206, 7.162], [-1.529, 4.472, 7.17], [6.207, 1.771, 7.222], [3.081, 7.19, 7.218], [0.015, 7.188, 7.227], [6.214, 5.388, 7.616], [1.55, 2.69, 7.668], [4.643, 2.663, 7.778], [7.776, 2.662, 7.768], [9.301, 0.029, 7.763], [3.068, 5.386, 7.757], [3.118, 0.026, 7.789], [0.031, 5.385, 7.777], [6.205, 0.004, 7.936], [-3.101, 5.398, 9.47], [1.548, 2.688, 9.499], [4.622, 2.679, 9.691], [-1.518, 2.669, 9.673], [-0.006, 0.048, 9.666], [3.062, 5.364, 9.662], [3.101, 0.038, 9.705], [0.036, 5.358, 9.69], [6.207, 0.005, 9.962], [4.672, 4.512, 10.035], [-1.572, 4.489, 10.054], [-3.124, 7.169, 10.104], [0.098, 1.847, 10.342], [2.998, 1.853, 10.354], [1.56, 4.364, 10.339], [6.215, 1.942, 10.476], [3.213, 7.113, 10.411], [-0.12, 7.1, 10.492], [6.207, 5.364, 11.795], [6.296, -0.015, 12.452], [4.019, 3.918, 12.576], [-2.928, 7.981, 12.735], [-0.725, 4.063, 12.598], [1.614, 2.676, 12.594], [6.336, 2.612, 13.001], [3.947, 6.694, 12.855], [-0.589, 6.712, 13.042], [-0.703, 1.292, 13.83], [4.06, 1.283, 13.967], [1.677, 5.38, 13.887], [-2.914, 5.325, 14.296], [6.319, -0.049, 14.949], [4.021, 4.004, 15.012], [1.67, 0.009, 15.249], [-0.606, 3.96, 15.054], [-0.613, 6.703, 15.786], [1.704, 2.699, 15.515], [3.936, 6.706, 15.58], [6.344, 2.591, 15.712], [1.682, 5.347, 16.536], [3.95, 1.281, 16.607], [-3.01, 5.414, 16.782], [-0.578, 1.278, 16.466], [1.682, -0.001, 17.848], [-0.667, 4.069, 17.568], [6.327, -0.001, 17.617], [3.986, 3.97, 17.508], [-0.648, 6.701, 18.406], [1.68, 2.73, 18.178], [4.012, 6.647, 18.141], [6.282, 2.752, 18.286], [-0.722, 1.454, 19.007], [-2.934, 5.376, 19.332], [4.026, 1.332, 19.219], [1.672, 5.391, 19.174], [1.731, 0.028, 20.902], [-0.643, 3.942, 20.2], [6.266, 0.039, 20.578], [4.014, 4.112, 20.068]]}}, {"contact_face": "(111)", "contact_strains_percent": [-6.0, -6.0], "area_angstrom2": 58.5, "formula": "Al63Mg29N63Rh27", "electron_barrier_eV": 2.57, "hole_barrier_eV": 3.04, "interface_energy_J_per_m2": 2.06, "rough_electron_barrier_at_the_opposite_face_eV": 2.92, "k_mesh": [4, 4, 1], "largest_force_eV_per_angstrom": 0.023, "relaxation_settled": true, "thickest_mixed_layer_angstrom": 0.0, "contact_atoms": 56, "contact_atoms_over_3.6_angstrom_from_the_semiconductors": 40, "structure_from_the_learned_potential": {"lattice_angstrom": [[-1.553, 8.069, 0.0], [-6.212, -5.38, 0.0], [-2.362, -5.351, 36.631]], "species": ["Rh", "Rh", "Rh", "Rh", "Mg", "Mg", "Mg", "Mg", "Rh", "Rh", "Rh", "Mg", "Mg", "Mg", "Mg", "Mg", "N", "N", "N", "N", "N", "N", "N", "Al", "Al", "Al", "Al", "Al", "Al", "Al", "N", "N", "N", "N", "N", "N", "N", "Al", "Al", "Al", "Al", "Al", "Al", "Al", "N", "N", "N", "N", "N", "N", "N", "Al", "Al", "Al", "Al", "Al", "Al", "Al", "N", "N", "N", "N", "N", "N", "N", "Al", "Al", "Al", "Al", "Al", "Al", "Al", "N", "N", "N", "N", "N", "N", "N", "Al", "Al", "Al", "Al", "Al", "Al", "Al", "N", "N", "N", "N", "N", "N", "N", "Al", "Al", "Al", "Al", "Al", "Al", "Al", "N", "N", "N", "N", "N", "N", "N", "Al", "Al", "Al", "Al", "Al", "Al", "Al", "N", "N", "N", "N", "N", "N", "N", "Al", "Al", "Al", "Al", "Al", "Al", "Al", "N", "N", "N", "N", "N", "N", "N", "Al", "Al", "Al", "Al", "Al", "Al", "Al", "Rh", "Rh", "Rh", "Rh", "Mg", "Mg", "Mg", "Mg", "Rh", "Rh", "Rh", "Rh", "Mg", "Mg", "Mg", "Mg", "Rh", "Rh", "Rh", "Rh", "Mg", "Mg", "Mg", "Mg", "Rh", "Rh", "Rh", "Rh", "Mg", "Mg", "Mg", "Mg", "Rh", "Rh", "Rh", "Rh", "Mg", "Mg", "Mg", "Mg"], "cartesian_positions_angstrom": [[-1.55, 2.678, -14.923], [-4.688, 0.023, -14.866], [-2.286, 6.72, -14.864], [-5.447, 3.98, -14.857], [-3.108, -1.802, -14.268], [-6.981, -0.482, -14.019], [-3.861, 2.246, -14.023], [-6.234, -4.489, -14.021], [-3.21, 4.606, -13.005], [-2.386, 0.277, -13.002], [-5.268, -2.229, -12.998], [-1.556, 2.68, -12.216], [-4.854, 0.437, -11.934], [-5.719, 3.632, -11.93], [-1.836, 6.656, -11.918], [-3.102, -1.8, -11.551], [-3.107, 5.458, -10.332], [-4.588, -2.732, -10.337], [-6.204, 0.039, -10.313], [-3.176, -0.046, -10.335], [-7.735, 2.658, -10.31], [-4.698, 2.676, -10.308], [-1.553, 2.687, -10.207], [-6.199, -3.602, -9.731], [-1.549, 4.496, -9.727], [-3.123, 1.785, -9.728], [-4.742, -0.944, -9.61], [-4.579, 4.431, -9.608], [-1.55, -0.805, -9.608], [-6.212, 1.791, -9.608], [-1.558, 4.5, -7.806], [-6.192, -3.593, -7.808], [-3.121, 1.776, -7.807], [-4.672, -0.913, -7.755], [-4.639, 4.479, -7.754], [-1.56, -0.879, -7.754], [-6.212, 1.791, -7.736], [-1.554, 2.687, -7.23], [-3.121, 0.007, -7.158], [-3.091, 5.387, -7.158], [-6.229, -0.005, -7.157], [-4.659, -2.708, -7.158], [-7.76, 2.705, -7.157], [-4.647, 2.676, -7.156], [-4.658, -2.696, -5.273], [-6.214, -0.005, -5.271], [-3.11, -0.001, -5.273], [-4.654, 2.686, -5.27], [-0.001, 0.002, -5.271], [-1.553, 2.688, -5.309], [-3.103, 5.38, -5.274], [-6.217, -3.584, -4.678], [-1.554, 4.474, -4.678], [-4.66, -0.9, -4.674], [-6.212, 1.792, -4.675], [-1.554, -0.896, -4.674], [-3.099, 1.794, -4.678], [-4.656, 4.481, -4.674], [-6.212, -3.586, -2.781], [-1.553, 4.483, -2.781], [-4.659, -0.897, -2.781], [-6.212, 1.793, -2.781], [-1.553, -0.897, -2.781], [-3.106, 1.793, -2.781], [-4.659, 4.483, -2.781], [-4.659, -2.69, -2.193], [-6.212, 0.0, -2.193], [-3.106, 0.0, -2.193], [-4.659, 2.69, -2.193], [0.0, 0.0, -2.193], [-1.553, 2.69, -2.193], [-3.106, 5.38, -2.193], [-4.659, -2.69, -0.294], [-6.212, 0.0, -0.294], [-3.106, 0.0, -0.294], [-4.659, 2.69, -0.294], [0.0, 0.0, -0.294], [-1.553, 2.69, -0.294], [-3.106, 5.38, -0.294], [-6.212, -3.586, 0.294], [-1.553, 4.483, 0.294], [-4.659, -0.897, 0.294], [-6.212, 1.793, 0.294], [-1.553, -0.897, 0.294], [-3.106, 1.793, 0.294], [-4.659, 4.483, 0.294], [-6.212, -3.586, 2.193], [-1.553, 4.483, 2.193], [-4.659, -0.897, 2.193], [-6.212, 1.793, 2.193], [-1.553, -0.897, 2.193], [-3.106, 1.793, 2.193], [-4.659, 4.483, 2.193], [-4.659, -2.69, 2.781], [-6.212, 0.0, 2.781], [-3.106, 0.0, 2.781], [-4.659, 2.69, 2.781], [0.0, 0.0, 2.781], [-1.553, 2.69, 2.781], [-3.106, 5.38, 2.781], [-4.66, -2.69, 4.687], [-6.218, -0.001, 4.695], [-3.106, 0.002, 4.699], [-4.656, 2.69, 4.688], [-0.0, 0.001, 4.689], [-1.553, 2.693, 4.686], [-3.104, 5.376, 4.69], [-6.216, -3.582, 5.261], [-1.557, 4.478, 5.274], [-4.664, -0.899, 5.258], [-6.209, 1.796, 5.257], [-1.549, -0.902, 5.258], [-3.1, 1.802, 5.266], [-4.66, 4.484, 5.26], [-6.204, 1.802, 7.169], [-6.217, -3.58, 7.169], [-4.662, 4.486, 7.171], [-1.547, -0.909, 7.177], [-4.668, -0.898, 7.176], [-3.091, 1.808, 7.189], [-1.561, 4.474, 7.208], [-3.105, 0.003, 7.69], [-6.207, -5.368, 7.725], [-6.22, 0.015, 7.725], [-4.665, -2.701, 7.743], [-4.654, 2.701, 7.745], [-3.121, 5.37, 7.753], [-1.532, 2.681, 7.794], [-3.106, 0.001, 9.586], [-0.01, 0.013, 9.629], [-6.23, 0.026, 9.636], [-4.674, -2.694, 9.658], [-4.633, 2.703, 9.665], [-3.139, 5.354, 9.698], [-1.513, 2.664, 9.783], [-4.678, -0.904, 10.135], [-1.538, -0.889, 10.171], [-3.111, 1.785, 10.224], [-1.563, 4.486, 10.261], [-6.22, 1.864, 10.268], [-4.724, 4.454, 10.372], [-6.131, -3.639, 10.408], [-3.156, -0.074, 11.874], [-6.206, 0.07, 11.957], [-3.129, 5.516, 12.097], [-6.171, 3.313, 12.408], [-4.179, -2.271, 12.892], [-0.81, -0.104, 13.056], [-1.562, 3.786, 13.196], [-4.553, 1.484, 13.329], [-4.032, 3.82, 14.065], [-6.188, -3.268, 14.165], [-6.999, 0.886, 14.233], [-3.093, -0.419, 14.383], [-5.499, -0.922, 15.118], [-3.094, 5.836, 15.147], [-2.382, 1.895, 15.139], [-6.218, 3.115, 15.212], [-4.671, 1.316, 16.08], [-1.575, 4.055, 16.066], [-3.902, -2.656, 16.042], [-0.84, 0.033, 16.043], [-6.231, -3.128, 17.01], [-3.132, -0.446, 17.118], [-7.025, 0.925, 17.01], [-3.924, 3.607, 16.989], [-5.48, -0.883, 17.955], [-2.363, 1.828, 17.938], [-6.241, 3.148, 17.962], [-3.125, 5.832, 17.961], [-0.822, 0.033, 18.887], [-3.914, -2.674, 18.879], [-1.589, 4.033, 18.902], [-4.672, 1.36, 18.899], [-6.235, -3.121, 19.839], [-3.136, -0.441, 19.859], [-7.022, 0.915, 19.748], [-3.921, 3.607, 19.837], [-3.126, 5.84, 20.767], [-6.247, 3.147, 20.766], [-2.361, 1.814, 20.73], [-5.475, -0.873, 20.764]]}, "structure_relaxed_in_r2scan": {"lattice_angstrom": [[-1.553, 8.069, 0.0], [-6.212, -5.38, 0.0], [-2.356, -5.366, 36.752]], "species": ["Rh", "Rh", "Rh", "Rh", "Mg", "Mg", "Mg", "Mg", "Rh", "Rh", "Rh", "Mg", "Mg", "Mg", "Mg", "Mg", "N", "N", "N", "N", "N", "N", "N", "Al", "Al", "Al", "Al", "Al", "Al", "Al", "N", "N", "N", "N", "N", "N", "N", "Al", "Al", "Al", "Al", "Al", "Al", "Al", "N", "N", "N", "N", "N", "N", "N", "Al", "Al", "Al", "Al", "Al", "Al", "Al", "N", "N", "N", "N", "N", "N", "N", "Al", "Al", "Al", "Al", "Al", "Al", "Al", "N", "N", "N", "N", "N", "N", "N", "Al", "Al", "Al", "Al", "Al", "Al", "Al", "N", "N", "N", "N", "N", "N", "N", "Al", "Al", "Al", "Al", "Al", "Al", "Al", "N", "N", "N", "N", "N", "N", "N", "Al", "Al", "Al", "Al", "Al", "Al", "Al", "N", "N", "N", "N", "N", "N", "N", "Al", "Al", "Al", "Al", "Al", "Al", "Al", "N", "N", "N", "N", "N", "N", "N", "Al", "Al", "Al", "Al", "Al", "Al", "Al", "Rh", "Rh", "Rh", "Rh", "Mg", "Mg", "Mg", "Mg", "Rh", "Rh", "Rh", "Rh", "Mg", "Mg", "Mg", "Mg", "Rh", "Rh", "Rh", "Rh", "Mg", "Mg", "Mg", "Mg", "Rh", "Rh", "Rh", "Rh", "Mg", "Mg", "Mg", "Mg", "Rh", "Rh", "Rh", "Rh", "Mg", "Mg", "Mg", "Mg"], "cartesian_positions_angstrom": [[-1.549, 2.694, -14.978], [-4.688, 0.022, -14.953], [-2.289, 6.732, -14.953], [-5.44, 3.997, -14.946], [-3.103, -1.795, -14.334], [-6.984, -0.464, -14.072], [-3.866, 2.238, -14.089], [-6.222, -4.479, -14.088], [-3.225, 4.598, -13.109], [-2.37, 0.276, -13.112], [-5.262, -2.214, -13.104], [-1.549, 2.687, -12.257], [-4.859, 0.398, -11.965], [-5.67, 3.645, -11.969], [-1.886, 6.722, -11.973], [-3.106, -1.797, -11.558], [-3.112, 5.468, -10.287], [-4.578, -2.729, -10.282], [-6.187, 0.038, -10.288], [-3.18, -0.05, -10.284], [-7.745, 2.649, -10.283], [-4.703, 2.692, -10.282], [-1.552, 2.688, -10.222], [-6.195, -3.604, -9.743], [-1.546, 4.505, -9.746], [-3.128, 1.788, -9.742], [-4.732, -0.94, -9.593], [-4.586, 4.44, -9.593], [-1.553, -0.813, -9.593], [-6.212, 1.792, -9.616], [-1.557, 4.499, -7.8], [-6.196, -3.591, -7.798], [-3.118, 1.782, -7.798], [-4.674, -0.913, -7.725], [-4.638, 4.478, -7.725], [-1.56, -0.877, -7.725], [-6.212, 1.793, -7.723], [-1.553, 2.69, -7.236], [-3.122, 0.011, -7.162], [-3.088, 5.386, -7.162], [-6.231, -0.004, -7.161], [-4.661, -2.709, -7.162], [-7.758, 2.707, -7.162], [-4.647, 2.675, -7.162], [-4.658, -2.695, -5.265], [-6.217, -0.003, -5.264], [-3.11, 0.002, -5.265], [-4.654, 2.687, -5.263], [-0.0, 0.005, -5.264], [-1.553, 2.69, -5.302], [-3.102, 5.382, -5.265], [-6.218, -3.582, -4.684], [-1.554, 4.476, -4.684], [-4.662, -0.898, -4.681], [-6.212, 1.793, -4.682], [-1.553, -0.893, -4.681], [-3.099, 1.796, -4.684], [-4.656, 4.481, -4.681], [-6.212, -3.586, -2.781], [-1.553, 4.483, -2.781], [-4.659, -0.897, -2.781], [-6.212, 1.793, -2.781], [-1.553, -0.897, -2.781], [-3.106, 1.793, -2.781], [-4.659, 4.483, -2.781], [-4.659, -2.69, -2.193], [-6.212, 0.0, -2.193], [-3.106, 0.0, -2.193], [-4.659, 2.69, -2.193], [0.0, 0.0, -2.193], [-1.553, 2.69, -2.193], [-3.106, 5.38, -2.193], [-4.659, -2.69, -0.294], [-6.212, 0.0, -0.294], [-3.106, 0.0, -0.294], [-4.659, 2.69, -0.294], [0.0, 0.0, -0.294], [-1.553, 2.69, -0.294], [-3.106, 5.38, -0.294], [-6.212, -3.586, 0.294], [-1.553, 4.483, 0.294], [-4.659, -0.897, 0.294], [-6.212, 1.793, 0.294], [-1.553, -0.897, 0.294], [-3.106, 1.793, 0.294], [-4.659, 4.483, 0.294], [-6.212, -3.586, 2.193], [-1.553, 4.483, 2.193], [-4.659, -0.897, 2.193], [-6.212, 1.793, 2.193], [-1.553, -0.897, 2.193], [-3.106, 1.793, 2.193], [-4.659, 4.483, 2.193], [-4.659, -2.69, 2.781], [-6.212, 0.0, 2.781], [-3.106, 0.0, 2.781], [-4.659, 2.69, 2.781], [0.0, 0.0, 2.781], [-1.553, 2.69, 2.781], [-3.106, 5.38, 2.781], [-4.66, -2.69, 4.679], [-6.218, -0.002, 4.686], [-3.107, 0.002, 4.688], [-4.656, 2.689, 4.68], [-0.001, 0.001, 4.683], [-1.553, 2.693, 4.678], [-3.104, 5.375, 4.682], [-6.216, -3.581, 5.267], [-1.557, 4.477, 5.284], [-4.664, -0.899, 5.267], [-6.209, 1.795, 5.263], [-1.552, -0.904, 5.264], [-3.1, 1.801, 5.273], [-4.661, 4.484, 5.266], [-6.204, 1.8, 7.16], [-6.217, -3.58, 7.162], [-4.665, 4.485, 7.162], [-1.554, -0.912, 7.167], [-4.669, -0.897, 7.169], [-3.09, 1.804, 7.18], [-1.561, 4.472, 7.201], [-3.107, 0.002, 7.716], [-6.21, -5.373, 7.73], [-6.221, 0.014, 7.75], [-4.664, -2.7, 7.762], [-4.652, 2.7, 7.76], [-3.124, 5.365, 7.775], [-1.534, 2.678, 7.821], [-3.11, -0.003, 9.593], [-0.011, 0.005, 9.603], [-6.231, 0.028, 9.638], [-4.673, -2.695, 9.654], [-4.629, 2.704, 9.653], [-3.141, 5.351, 9.689], [-1.514, 2.658, 9.777], [-4.688, -0.909, 10.165], [-1.531, -0.89, 10.183], [-3.116, 1.783, 10.25], [-1.565, 4.479, 10.291], [-6.218, 1.881, 10.289], [-4.729, 4.448, 10.406], [-6.125, -3.657, 10.407], [-3.15, -0.078, 11.873], [-6.23, 0.103, 11.97], [-3.099, 5.523, 12.108], [-6.184, 3.297, 12.468], [-4.162, -2.27, 12.912], [-0.819, -0.086, 13.073], [-1.563, 3.815, 13.255], [-4.528, 1.463, 13.352], [-4.041, 3.821, 14.075], [-6.159, -3.247, 14.197], [-7.002, 0.908, 14.25], [-3.065, -0.416, 14.404], [-5.483, -0.895, 15.146], [-3.093, 5.822, 15.172], [-2.37, 1.902, 15.179], [-6.208, 3.127, 15.253], [-4.66, 1.325, 16.092], [-1.555, 4.052, 16.073], [-3.91, -2.644, 16.081], [-0.837, 0.023, 16.052], [-6.231, -3.127, 17.053], [-3.126, -0.44, 17.16], [-7.016, 0.926, 17.035], [-3.911, 3.609, 17.015], [-5.473, -0.878, 17.991], [-2.354, 1.829, 17.98], [-6.231, 3.155, 17.998], [-3.122, 5.824, 17.995], [-0.815, 0.028, 18.917], [-3.912, -2.669, 18.932], [-1.58, 4.031, 18.934], [-4.665, 1.364, 18.926], [-6.238, -3.128, 19.878], [-3.13, -0.431, 19.904], [-7.015, 0.915, 19.766], [-3.913, 3.608, 19.875], [-3.125, 5.836, 20.81], [-6.24, 3.149, 20.81], [-2.353, 1.812, 20.767], [-5.465, -0.883, 20.804]]}}], "notes_on_the_results": {"notes": ["the search could add or remove atoms at the chemical potentials given, as if from a reservoir, and the interface energy includes what that gained; had the two crystals been their only source, with pure elements left over, the same cells would give 2.17 J/m², or less if those elements reacted in turn"]}, "run_times": ["structure search with the learned potential PET-MAD, 2 runs (182 to 219 atoms): 573 to 742 s each on 16 vCPUs (Intel Xeon).", "r²SCAN relaxation in our DFT code, 2 runs (182 to 219 atoms): 158 to 253 s each on 16 vCPUs (AMD EPYC).", "r²SCAN single point in our DFT code (219 atoms): 1,138 s on 16 vCPUs (AMD EPYC).", "r²SCAN single point in our DFT code (182 atoms): 314 s on 16 vCPUs (AMD EPYC)."]}